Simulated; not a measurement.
{"formula": "Dy2RuB6", "space_group": "Pbam", "property": "orbital make-up of the electronic states", "method": {"name": "r²SCAN, with Löwdin's projections of the states", "program": "our DFT code", "known_error": "In our tests on 61 crystals, our DFT code and VASP agreed within 0.05 eV on a centre and 1 point on a share nine times in ten, but another choice of orbitals often changes a share by 10 to 60% of itself, and typically moves a centre by 0.1 eV, or by 0.3 for an early metal's d and 0.7 for a metal's p."}, "notes": ["Our DFT code projects the states on free atoms' orbitals, made orthogonal by Löwdin's method, and our own script averages over energy, so counts and shares are approximate.", "A shell's centre is the mean energy of the middle 80% of its filled states, over all its element's atoms, and its marks are the means around their 10% and 90% points. Its count includes its share of the bonds, so a formally empty shell has one too.", "Energies are from the Fermi level, and states are counted down to −12 eV, or −17 for Dy 5d and B 2p. A shell may have gaps between its marks, so its centre is a mean and needn't be a level. Weight in a distant band can pull a mark far out, and the centre too.", "Densities of states are of both spins, and are converged to about 5%, except beside narrow peaks and in dips. Those at the Fermi level are averaged over about 0.1 eV, so beside a steep edge they take in its tail.", "The rest of the states lies in shells that aren't named, such as most elements' outer s, or in no orbital, as between the atoms. Most metals' empty p shells aren't projected on, so their neighbours' counts and shares take in part of that weight.", "The d shell of Dy is wide enough to take in part of the neighbours' states, so its weight in the filled states and at the Fermi level can be too high.", "The remaining notes are on the crystal's structure and ground state.", "Dy is calculated as trivalent, with its 4f electrons held in the core, so their moment and levels are left out. Its PAW file is pslibrary's, regenerated with an added f projector that was set by agreement with VASP."], "structure": {"cell": {"a": 9.131, "b": 11.492, "c": 3.658}, "sites": [["Dy", "4g", 0.0561, 0.1272, 0], ["Dy", "4g", 0.1771, 0.414, 0], ["Ru", "4g", 0.1378, 0.6788, 0], ["B", "4h", 0.0159, 0.2871, 0.5], ["B", "4h", 0.0539, 0.5674, 0.5], ["B", "4h", 0.1116, 0.9692, 0.5], ["B", "4h", 0.1323, 0.8143, 0.5], ["B", "4h", 0.2096, 0.2332, 0.5], ["B", "4h", 0.2472, 0.5801, 0.5]], "relaxed_in": "r²SCAN", "starting_structure": "a calculated one from the Materials Project"}, "values": {"filled_shells": {"Dy 5d": {"electrons_per_atom": 2.0, "centre_eV": -4.1, "lower_mark_eV": -9.6, "upper_mark_eV": -1.3}, "Ru 4d": {"electrons_per_atom": 7.0, "centre_eV": -3.37, "lower_mark_eV": -6.6, "upper_mark_eV": -1.5}, "B 2p": {"electrons_per_atom": 2.4, "centre_eV": -4.36, "lower_mark_eV": -9.0, "upper_mark_eV": -1.7}}, "states_at_the_fermi_level_per_eV_per_atom": 0.084, "mean_states_per_eV_per_atom_in_ranges_from_the_fermi_level": {"−1.5 to 0 eV": 0.17, "−0.3 to 0 eV": 0.057, "0 to 0.3 eV": 0.15, "0 to 1.5 eV": 0.26}, "shares_at_the_fermi_level_percent": {"Dy 5d": 50, "B 2p": 26, "Ru 4d": 19, "the rest": 5}, "states_at_the_fermi_level_per_eV_per_atom_of_its_element": {"Dy 5d": 0.19, "Ru 4d": 0.14, "B 2p": 0.033}}, "ground_state": {"method": "r²SCAN", "program": "our DFT code", "energy_above_hull_meV_per_atom": 0, "magnetic_order_without_4f_moments": "none"}, "notes_on_the_results": {"notes": ["Within 1.5 eV of the Fermi level the density of states, per eV and atom and averaged over about 0.1 eV, is highest (0.39) at −1.35 eV. Within 1.5 eV of the Fermi level it is lowest (0.052) at −0.20 eV."]}, "run_times": {"this_property": ["Our DFT code, r²SCAN single point with density of states (36 atoms, 120 k-points, 864-point k-mesh for the density of states): 89 s on 16 vCPUs (AMD EPYC)."]}}